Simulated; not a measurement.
{"formula": "AgCu3F9", "space_group": "P2_1", "property": "altermagnetism and spin splitting", "method": {"name": "r²SCAN+U (U = 3 eV on Cu)", "program": "dft", "known_error": "Its classing of a given order agreed with a second analysis for all 137 antiferromagnets in our tests, so it is as sure as the calculated order and structure."}, "notes": ["The remaining notes are on the crystal's structure and ground state.", "r²SCAN+U can choose the wrong magnetic order, or give one to a crystal that really has none.", "Where Cu is beyond divalent, the gap and the moments can be false: r²SCAN with a U gave both to LaCuO₃, whose films are paramagnetic metals (Wang et al., arXiv:2504.07369, 2025)."], "caution": "The crystal's structure or ground state is in some doubt; see the notes after the results.", "values": {"is_altermagnet": false, "largest_spin_moment_within_a_sphere_μB": 1.18, "best_other_order_less_best_altermagnet_meV_per_magnetic_atom": -4.4}, "structure": {"cell": {"a": 5.317, "b": 7.315, "c": 8.084, "beta": 97.38}, "sites": [["Ag", "2a", 0.0487, 0, 0.4171], ["Cu", "2a", 0.0015, 0.7204, 0.0042], ["Cu", "2a", 0.4637, 0.2166, 0.6922], ["Cu", "2a", 0.4656, 0.722, 0.6949], ["F", "2a", 0.1014, 0.9698, 0.979], ["F", "2a", 0.1221, 0.2801, 0.7949], ["F", "2a", 0.1326, 0.66, 0.8017], ["F", "2a", 0.2516, 0.6511, 0.4956], ["F", "2a", 0.276, 0.2805, 0.4838], ["F", "2a", 0.3192, 0.2772, 0.1146], ["F", "2a", 0.3193, 0.9738, 0.6548], ["F", "2a", 0.3229, 0.658, 0.115], ["F", "2a", 0.3838, 0.9598, 0.3038]], "relaxed_in": "r²SCAN+U (U = 3 eV on Cu)", "starting_structure": "a calculated one from the Alexandria database"}, "ground_state": {"method": "r²SCAN+U", "program": "dft", "energy_above_hull_meV_per_atom": 49, "magnetic_order": "antiferromagnetic"}, "notes_on_the_results": {"notes": ["In the calculated order, spins are opposed in all of the Cu2–Cu3 pairs at 3.20 Å and in all of the Ag–Cu3 pairs at 3.21 Å. An element's sites are numbered as they come in the structure. The real crystal's pattern can be another.", "It isn't an altermagnet, since a translation takes one spin's atoms to the other's, which makes the two spins' bands the same at every k-point. Of the orders that were searched, the best altermagnet lies 4.4 meV per Ag or Cu atom higher.", "The remaining notes are on the crystal's structure and ground state.", "The crystal's relaxation began in space group P2_1/m with 26 atoms in the primitive cell, and didn't keep that symmetry.", "The crystal has moments on Ag, which has no U, and in our tests on such compounds the gap in r²SCAN+U was typically a third of HSE06's."]}}